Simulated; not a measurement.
{"formula": "CaSi2B2O8", "space_group": "P-1", "property": "surface energy and band edges", "of": {"face": "(1 0 0)", "termination": "O, with SiO at 0.44 Å beneath it as cut"}, "method": {"name": "r²SCAN on a slab, with HSE06 for the band edges that are marked so", "program": "dft", "known_error": "In our tests on ten faces, ionisation energies were on average 0.4 eV off in HSE06 and 0.8 in r²SCAN, and up to 1.1 and 1.7 too low (MgO), and seven faces' affinities 0.3 and 0.4 eV off on average, and up to 0.9 and 1.2; the surface energy is untested."}, "notes": ["The band edges are the crystal's own, and leave out the face's states in the gap.", "The cut isn't flat, but goes round some atoms.", "The cut breaks 15.5 Si–O (1.78 to 1.93 Å), 5.2 B–O (1.50 Å) and 5.2 Ca–O (2.58 Å) bonds per nm², for the two new faces together.", "The slab is bare and stoichiometric. A learned potential (PET-OMat) chose its cut and starting positions, from which r²SCAN relaxed it, with its middle held. A reconstruction may have been missed.", "The remaining notes are on the crystal's structure and ground state.", "The gap in r²SCAN is typically 20 to 30% too narrow, by our tests."], "caution": "Some of these results are doubtful; see the notes after them.", "structure": {"cell": {"a": 5.65, "b": 5.676, "c": 7.011, "alpha": 104.13, "beta": 90.91, "gamma": 95.82}, "sites": [["Ca", "2i", 0.0822, 0.3171, 0.2211], ["Si", "2i", 0.3152, 0.8254, 0.5109], ["Si", "2i", 0.4344, 0.9054, 0.1564], ["B", "2i", 0.0576, 0.2036, 0.7691], ["B", "2i", 0.3829, 0.5268, 0.7759], ["O", "2i", 0.0406, 0.7621, 0.4113], ["O", "2i", 0.1295, 0.8798, 0.109], ["O", "2i", 0.1906, 0.4353, 0.8792], ["O", "2i", 0.2422, 0.0202, 0.7376], ["O", "2i", 0.3014, 0.5797, 0.6021], ["O", "2i", 0.3873, 0.074, 0.3947], ["O", "2i", 0.4276, 0.6434, 0.2571], ["O", "2i", 0.4897, 0.2103, 0.0829]], "relaxed_in": "r²SCAN", "starting_structure": "a calculated one from the Materials Cloud three-dimensional crystals database, as copied in the data set Massive Atomic Diversity", "slab": {"atoms": 78, "thickness_A": 16.8, "surface_cell": {"a": 5.68, "b": 7.01, "gamma": 104.1}}}, "values": {"surface_energy_J_per_m2": 0.74, "ionisation_energy_eV": 8.11, "electron_affinity_eV": 1.37, "ionisation_energy_hse06_eV": 8.95, "electron_affinity_hse06_eV": 0.92, "gap_at_face_eV": 6.3, "filled_surface_states_above_valence_top_eV": 0.24, "empty_surface_states_below_conduction_bottom_eV": 0.2, "tensile_surface_stress_averaged_over_directions_N_per_m": -0.4, "outer_atoms_move_out_from_slab_middle_A": {"O": 0.11}}, "ground_state": {"method": "r²SCAN", "program": "dft", "energy_above_hull_meV_per_atom": 159, "magnetic_order": "none"}, "notes_on_the_results": {"notes": ["The gap is wider than any in our tests, so the band edges may be off by more than in those.", "The remaining notes are on the crystal's structure and ground state.", "The crystal lies 159 meV per atom above another structure of this formula, a measured one (COD 9011472) in space group Pnma."]}, "run_times": {"this_property": ["The learned potential PET-OMat, first guess at the structure, which DFT may not use (26 atoms): 10 s on 4 vCPUs (AMD EPYC).", "The learned potential PET-OMat, screening and relaxations of candidate slabs, 4 runs: from 4.1 min (at most 128 atoms, 1 face) to 21 min (at most 128 atoms, 14 faces) on 16 vCPUs (AMD EPYC), summing to 37 min.", "r²SCAN relaxation in a fixed cell, 8 runs (9 k-points, cell with vacuum): from 15 s (52 atoms, 7 steps) to 60 s (130 atoms, 8 steps) on 16 vCPUs (AMD EPYC), summing to 4.2 min.", "r²SCAN single point, 14 runs: from 6 s (26 atoms, 60 k-points) to 40 s (130 atoms, 9 k-points, cell with vacuum) on 16 vCPUs, summing to 4.1 min.", "r²SCAN single point (26 atoms, 54 k-points): 13 s on 4 vCPUs (AMD EPYC).", "r²SCAN single point with band energies, 4 runs (cell with vacuum): from 54 s (78 atoms, 12 k-points, bands at 29 k-points) to 95 s (130 atoms, 9 k-points, bands at 20 k-points) on 16 vCPUs (AMD EPYC), summing to 4.7 min.", "r²SCAN single point with band energies, 2 runs (26 atoms, bands at 1 k-point): 11 s (30 k-points) and 14 s (40 k-points) on 4 vCPUs (AMD EPYC).", "HSE06 single point with band energies (26 atoms, 30 k-points, bands at 6 k-points): 21 s on 16 vCPUs (AMD EPYC).", "HSE06 single point, 4 runs (cell with vacuum): from 39 s (52 atoms, 9 k-points) to 62 s (78 atoms, 4 k-points) on 16 vCPUs (AMD EPYC), summing to 3.2 min.", "Together these used 14 vCPU-hours.", "These runs were for 4 cuts of its faces together."]}}